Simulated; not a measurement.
{"formula": "Ba2YAuO6", "space_group": "Fm-3m", "property": "relaxed structure and formation energy", "method": {"name": "r²SCAN", "program": "our DFT code", "known_error": "On oxides and halides in our tests, it missed measured formation enthalpies by 0.07 eV per atom and volumes by 1% on average. Its competing phases and elements may have used one too. Put on one zero, their energies agreed within 0.13 meV per atom in nine of ten, but about one magnetic run in fifty ended in another state."}, "notes": ["A learned potential took the relaxation's first steps, and DFT finished it. No distortion of lower symmetry was looked for, except any that an order of spins or orbitals brings, so the crystal may be unstable against one.", "The values with spin–orbit coupling rest on a further run, with no atom moved. All the others leave it out. In our tests on six compounds, our DFT code and VASP differed by 0.01 eV per atom on average in the coupling's effect on the formation energy.", "The hull is built from a list of measured and predicted phases of these elements, in the same method. Most of those were relaxed by a learned potential and then loosely by DFT, which in a few left the potential's cell as it was.", "In our tests the cohesive energies of 22 transition metals missed by 0.4 eV per atom on average, and a compound carries its elements' errors in proportion.", "The formation energy is relative to bcc Ba, hcp Y (ferromagnetic in r²SCAN, unlike the real metal; the moments lower that metal by about 40 meV per Y atom), fcc Au and O₂ molecules.", "Our list of phases has no other structure of this formula, so none was compared.", "In our tests on compounds of Rh, Ir, Pd, Pt or Au with oxygen or a halogen, the gap in r²SCAN was typically 30 to 50% narrower than HSE06's, which may itself be too wide."], "values": {"formation_energy_eV_per_atom": -2.323, "energy_above_hull_meV_per_atom": 0, "cohesive_energy_eV_per_atom": 5.19, "band_gap_eV": 2.14, "gap_is_direct": true, "least_direct_gap_eV": 2.14, "density_g_per_cm3": 7.39, "volume_Å3_per_atom": 14.76, "magnetic_order": "none", "formation_energy_with_spin_orbit_eV_per_atom": -2.346, "band_gap_with_spin_orbit_eV": 2.06, "least_direct_gap_with_spin_orbit_eV": 2.06, "dimensions_of_bonding": 3, "is_polar": false, "nearest_neighbours_Å": {"Au–O": 2.0, "Y–O": 2.2, "Ba–O": 2.97}, "neighbours": {"Ba": "12 O at 2.97 Å [BaO₁₂ cuboctahedron]", "Y": "6 O at 2.20 Å [YO₆ octahedron]", "Au": "6 O at 2.00 Å [AuO₆ octahedron]", "O": "1 Au at 2.00 Å, 1 Y at 2.20 Å and 4 Ba at 2.97 Å"}, "shortest_distances_of_other_pairs_Å": {"Ba–Y": 3.63, "Ba–Au": 3.63}, "lowest_mixture_of_other_formulas": [{"formula": "BaO2", "space_group": "I4/mmm", "share_of_atoms": 0.3, "formation_energy_eV_per_atom": -2.087, "structure_is_from": "the Materials Project"}, {"formula": "BaAu2O4", "space_group": "I4_1/a", "share_of_atoms": 0.263, "formation_energy_eV_per_atom": -1.218, "structure_is_from": "the Materials Project"}, {"formula": "Y2O3", "space_group": "Ia-3", "share_of_atoms": 0.25, "formation_energy_eV_per_atom": -3.871, "structure_is_from": "the Materials Project"}, {"formula": "Ba5Au2O8", "space_group": "I4/mmm", "share_of_atoms": 0.188, "formation_energy_eV_per_atom": -2.121, "structure_is_by_analogy": true}], "energy_above_that_mixture_meV_per_atom": -11}, "structure": {"cell": {"a": 8.388}, "sites": [["Ba", "8c", 0.25, 0.25, 0.25], ["Y", "4a", 0, 0, 0], ["Au", "4b", 0.5, 0.5, 0.5], ["O", "24e", 0.2622, 0, 0]], "relaxed_in": "r²SCAN", "before_relaxation": {"source": "a calculated one from the Open Quantum Materials Database", "space_group": "Fm-3m", "cell": {"a": 8.43}, "sites": [["Ba", "8c", 0.25, 0.25, 0.25], ["Y", "4a", 0, 0, 0], ["Au", "4b", 0.5, 0.5, 0.5], ["O", "24e", 0.261, 0, 0]]}}, "notes_on_the_results": {"notes": ["Through its 12 O, Ba shares faces with 6 Ba, 4 Y and 4 Au, and corners with 12 Ba. Through its 6 O, Y shares faces with 8 Ba, and corners with 6 Au. Through its 6 O, Au shares faces with 8 Ba, and corners with 6 Y.", "The relaxed crystal is itself among the listed phases, one from our own calculations.", "No moments survive from a start with parallel spins.", "The band gap is direct, at X."]}, "run_times": {"relaxation_and_ground_state": ["The learned potential PET-MAD, first guess at the structure, which DFT may not use (10 atoms): 16 s on 4 vCPUs (AMD EPYC).", "Our DFT code, r²SCAN single point, 3 runs (10 atoms): from 8 s (4×4×4 k-mesh) to 11 s (4×4×4 k-mesh, spin-polarised) on 4 vCPUs (AMD EPYC), summing to 28 s.", "Our DFT code, r²SCAN relaxation (10 atoms, 4×4×4 k-mesh, 5 steps): 8 s on 4 vCPUs (AMD EPYC).", "Our DFT code, r²SCAN single point with band energies, 2 runs (10 atoms, 4×4×4 k-mesh): 6 s (bands at 13 k-points) and 8 s (bands at 33 k-points) on 4 vCPUs (AMD EPYC).", "Our DFT code, r²SCAN+SOC single point with band energies (10 atoms, 4×4×4 k-mesh, bands at 7 k-points): 15 s on 4 vCPUs (AMD EPYC).", "Together these used 5.4 vCPU-minutes."]}}